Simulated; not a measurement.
{"material": "Im-3m Nb(110) on Cmcm ZrTe₅(010)", "family": "joints between two conductors", "design": {"substrate": "ZrTe5", "film": "Nb", "fit": 1}, "method": "One abrupt interface between two stoichiometric slabs in vacuum, at 0 K, with the film strained to the substrate. Indices are on the axes of each space group's standard setting. Each crystal was relaxed beforehand in r²SCAN+rVV10 in VASP. The learned potential PET-MAD ranked its faces and endings, and with D3 chose the arrangement, and but for magnetic metals and some other magnets set the film's thinning and inner displacements and each slab's far face, which DFT holds as they are. r²SCAN+rVV10 in our DFT code (PAW, 480 eV, dipole correction) relaxed up to 6 Å on each side of the interface, and the same atoms of each slab alone, for up to three pairs of endings. The values are those of the pair with the highest work of separation less the cost of its two cuts, which is the potential's less what the bare slabs gain in DFT.", "check_against_measurements": {"summary": "The works were compared with published values for 30 pairs. The 6 pairs of solid elements, whose values rest on estimated surface energies, were 0.27 J/m² off (root mean square), but the 24 of a metal on a carbide, nitride or boride, mostly measured as liquid drops and then raised by 28% (the median by which the solid metals' calculated surface energies exceed their liquids' measured surface tensions), were 1.3 J/m² too high on average, and their differences hardly beat predicting none (1.15 against 1.26 J/m²). The work functions of 41 faces, nearly all of elements, were 0.31 eV off, and 0.11 eV too low on average. Works between other compounds, and the distance, are unchecked. About a fifth of the library was added after this comparison: most of its magnets, ordered alloys and semimetals, every crystal of over 24 atoms, and those with Pr, Nd or a noble gas.", "properties": {"work of separation": {"bar": "missed, with an error in a change of 1.18 J/m², against a bar of 0.45 and 1.44 for predicting no change", "least_change_taken_as_resolved": "1.45 J/m²"}, "contact potential": {"bar": "missed, with an error in a change of 0.41 eV, against a bar of 0.30 and 0.82 for predicting no change", "least_change_taken_as_resolved": "0.45 eV"}}}, "warnings": ["Nothing tests how far the two crystals would react in time, or whether this interface could be grown. Other faces, endings or oxygen contents can give very different values."], "caution": "Some of these results are doubtful; see the notes after them.", "substrate": {"formula": "ZrTe5", "space_group": "Cmcm", "lattice_lengths_A": [4.016, 14.85, 13.684], "face": "(010)", "cells_in_the_ending": 1, "outer_planes_before_relaxing": "Te₂, ZrTe at 1.6 Å, Te₂ at 2.1 Å", "on_the_relaxed_bare_face": "each element's outermost atom lies at a depth of 0.0 Å for Te and 1.7 Å for Zr", "bare_work_function_eV": 4.51}, "film": {"formula": "Nb", "space_group": "Im-3m", "lattice_lengths_A": [3.294, 3.294, 3.294], "face": "(110)", "cells_in_the_ending": 1, "outer_planes_before_relaxing": "Nb, Nb at 2.3 Å", "note": "The lattice lengths are the unstrained crystal's, and the bare levels the strained film's.", "bare_work_function_eV": 4.75}, "fit": "15 cells of Nb(110) on 2 of ZrTe₅(010), with [1-12] along [100], in 109.9 Å² and 123 atoms; the film is strained by −0.5% and −4.1% in the plane and +3.8% along its normal", "values": {"work_of_separation_J_per_m2": 1.59, "shortest_distance_across_A": 2.71, "contact_potential_eV": 0.24}, "standard_errors": {"contact_potential_eV": 0.12}, "definitions": {"work_of_separation_J_per_m2": "The energy to part the interface into two relaxed slabs, with the film still strained.", "shortest_distance_across_A": "The shortest distance between an atom of the substrate and one of the film.", "contact_potential_eV": "The film's work function less the substrate's, on the bare faces that join.", "standard_errors": "Rough allowances for tied endings, a field in a slab, charge in r²SCAN's bands or a semimetal's gap on the k-mesh. They aren't statistical, and leave out the method's own error."}, "search": ["the learned potential PET-MAD, with D3's dispersion, relaxed 32 placings, and has a work of separation of 1.73 J/m² for this one", "ZrTe₅ ends, before relaxing and in one cell of its face, in Te₂, ZrTe at 1.6 Å, Te₂ at 2.1 Å"], "other_endings": [], "bonding": "shortest distance across 2.71 Å (Nb–Te, the film's atom first); contacts within 1.17 times their covalent radii and 0.7 Å of both atoms' shortest: Nb–Te 15.5 per nm² at 2.71–3.09 Å", "structure": {"cell_A": [[8.032, 0.0, 0.0], [0.0, 13.684, 0.0], [0.0, 0.0, 38.4]], "symbols": "Te Te Te Zr Te Te Te Te Zr Te Te Te Te Te Te Zr Te Te Te Te Zr Te Te Te Te Te Te Zr Te Te Te Te Zr Te Te Te Te Te Te Zr Te Te Te Te Zr Te Te Te Nb Nb Nb Nb Nb Nb Nb Nb Nb Nb Nb Nb Nb Nb Nb Nb Nb Nb Nb Nb Nb Nb Nb Nb Nb Nb Nb Nb Nb Nb Nb Nb Nb Nb Nb Nb Nb Nb Nb Nb Nb Nb Nb Nb Nb Nb Nb Nb Nb Nb Nb Nb Nb Nb Nb Nb Nb Nb Nb Nb Nb Nb Nb Nb Nb Nb Nb Nb Nb Nb Nb Nb Nb Nb Nb", "substrate_atoms": 48, "positions_from_the_learned_potential_A": [[2.0, 2.04, 7.1], [2.0, 4.79, 7.09], [4.01, 10.27, 8.49], [8.03, 3.42, 8.79], [2.0, 7.71, 9.18], [2.0, 12.81, 9.18], [4.01, 5.96, 10.36], [4.01, 0.89, 10.36], [2.01, 10.26, 10.72], [2.0, 3.43, 11.01], [4.02, 11.64, 12.41], [4.02, 8.88, 12.41], [0.0, 2.04, 14.47], [0.0, 4.8, 14.47], [1.98, 10.3, 15.98], [1.98, 3.45, 16.09], [0.05, 7.79, 16.51], [7.97, 12.72, 16.5], [2.05, 5.85, 17.74], [2.05, 0.99, 17.53], [4.01, 10.27, 18.19], [0.01, 3.41, 18.48], [1.85, 12.17, 19.62], [2.0, 8.7, 19.66], [6.02, 2.04, 7.1], [6.02, 4.79, 7.09], [8.03, 10.27, 8.49], [4.01, 3.42, 8.79], [6.02, 7.71, 9.18], [6.02, 12.81, 9.18], [8.03, 5.96, 10.36], [8.03, 0.89, 10.36], [6.03, 10.26, 10.72], [6.02, 3.43, 11.01], [8.03, 11.64, 12.41], [8.03, 8.88, 12.41], [4.02, 2.04, 14.47], [4.02, 4.8, 14.47], [6.05, 10.21, 15.98], [6.06, 3.4, 16.09], [4.0, 7.78, 16.55], [4.03, 12.76, 16.53], [5.99, 5.85, 17.55], [5.99, 0.99, 17.72], [8.03, 10.26, 18.22], [4.03, 3.41, 19.5], [6.02, 11.84, 19.65], [6.17, 8.37, 19.63], [5.35, 4.34, 31.31], [6.69, 5.25, 29.02], [5.36, 4.34, 26.6], [6.73, 5.23, 24.16], [5.42, 4.34, 21.76], [5.35, 7.07, 31.31], [6.69, 7.99, 29.02], [5.36, 7.08, 26.6], [6.69, 7.98, 24.16], [5.35, 7.02, 21.91], [8.03, 6.16, 31.31], [1.34, 7.08, 29.02], [0.0, 6.16, 26.6], [1.3, 7.03, 24.2], [8.0, 6.12, 21.77], [2.68, 5.25, 31.31], [4.02, 6.17, 29.02], [2.68, 5.25, 26.6], [4.02, 6.08, 24.23], [2.69, 5.18, 21.66], [5.35, 9.81, 31.31], [6.69, 10.73, 29.02], [5.36, 9.81, 26.6], [6.7, 10.74, 24.19], [5.32, 9.92, 21.83], [8.03, 8.9, 31.31], [1.34, 9.81, 29.02], [0.0, 8.9, 26.6], [1.33, 9.8, 24.18], [8.02, 8.94, 21.75], [2.68, 7.99, 31.31], [4.02, 8.9, 29.02], [2.68, 7.99, 26.6], [4.05, 8.88, 24.26], [2.76, 7.81, 22.1], [5.35, 12.55, 31.31], [6.69, 13.46, 29.02], [5.36, 12.55, 26.6], [6.73, 13.52, 24.2], [5.28, 12.73, 22.09], [8.03, 11.64, 31.31], [1.34, 12.55, 29.02], [0.0, 11.64, 26.6], [1.34, 12.56, 24.16], [0.01, 11.62, 21.74], [2.68, 10.72, 31.31], [4.02, 11.64, 29.02], [2.68, 10.72, 26.6], [3.98, 11.66, 24.26], [2.71, 10.62, 21.83], [5.35, 1.6, 31.31], [6.69, 2.52, 29.02], [5.36, 1.6, 26.6], [6.69, 2.54, 24.12], [5.35, 1.69, 21.68], [8.03, 0.69, 31.31], [1.34, 1.6, 29.02], [0.0, 0.69, 26.6], [1.31, 1.63, 24.17], [0.04, 0.75, 21.8], [2.68, 13.46, 31.31], [4.02, 0.69, 29.02], [2.68, 13.46, 26.6], [4.01, 0.78, 24.23], [2.69, 13.53, 21.9], [8.03, 3.43, 31.31], [1.34, 4.34, 29.02], [0.0, 3.43, 26.6], [1.34, 4.33, 24.11], [0.0, 3.44, 21.53], [2.68, 2.51, 31.31], [4.02, 3.43, 29.02], [2.68, 2.51, 26.6], [4.02, 3.43, 24.13], [2.62, 2.53, 21.77]], "relaxed_positions_A": [[2.0, 2.04, 7.1], [2.0, 4.79, 7.09], [4.01, 10.27, 8.49], [8.03, 3.42, 8.79], [2.0, 7.71, 9.18], [2.0, 12.81, 9.18], [4.01, 5.96, 10.36], [4.01, 0.89, 10.36], [2.01, 10.26, 10.72], [2.0, 3.43, 11.01], [4.02, 11.64, 12.41], [4.02, 8.88, 12.41], [0.0, 2.04, 14.47], [0.0, 4.8, 14.47], [1.93, 10.34, 16.04], [1.97, 3.44, 16.07], [0.16, 7.75, 16.6], [7.9, 12.67, 16.54], [2.06, 5.82, 17.77], [2.14, 1.14, 17.65], [4.0, 10.29, 18.15], [-0.02, 3.38, 18.64], [1.8, 12.25, 19.71], [2.07, 8.72, 19.69], [6.02, 2.04, 7.1], [6.02, 4.79, 7.09], [8.03, 10.27, 8.49], [4.01, 3.42, 8.79], [6.02, 7.71, 9.18], [6.02, 12.81, 9.18], [8.03, 5.96, 10.36], [8.03, 0.89, 10.36], [6.03, 10.26, 10.72], [6.02, 3.43, 11.01], [8.03, 11.64, 12.41], [8.03, 8.88, 12.41], [4.02, 2.04, 14.47], [4.02, 4.8, 14.47], [6.07, 10.14, 16.05], [6.06, 3.4, 16.07], [4.11, 7.76, 16.56], [3.96, 12.84, 16.57], [5.9, 5.72, 17.65], [6.0, 1.02, 17.75], [8.03, 10.24, 18.33], [4.02, 3.44, 19.79], [5.98, 11.81, 19.69], [6.25, 8.27, 19.74], [5.36, 4.34, 31.41], [6.7, 5.25, 29.12], [5.36, 4.34, 26.7], [6.74, 5.24, 24.29], [5.47, 4.36, 21.95], [5.36, 7.07, 31.41], [6.7, 7.99, 29.12], [5.36, 7.08, 26.7], [6.71, 7.99, 24.25], [5.35, 6.99, 22.02], [8.03, 6.16, 31.41], [1.34, 7.08, 29.12], [0.0, 6.16, 26.7], [1.31, 7.05, 24.29], [8.03, 6.13, 21.85], [2.68, 5.25, 31.41], [4.02, 6.16, 29.12], [2.68, 5.25, 26.7], [4.03, 6.1, 24.37], [2.7, 5.18, 21.9], [5.36, 9.81, 31.41], [6.7, 10.73, 29.12], [5.36, 9.81, 26.7], [6.69, 10.72, 24.25], [5.31, 9.9, 21.88], [8.03, 8.9, 31.41], [1.34, 9.81, 29.12], [0.0, 8.9, 26.7], [1.34, 9.82, 24.25], [8.07, 8.96, 21.81], [2.68, 7.99, 31.41], [4.02, 8.9, 29.12], [2.68, 7.99, 26.7], [4.06, 8.89, 24.33], [2.78, 7.81, 22.14], [5.36, 12.55, 31.41], [6.7, 13.46, 29.12], [5.36, 12.55, 26.7], [6.72, 13.48, 24.29], [5.25, 12.73, 22.13], [8.03, 11.64, 31.41], [1.34, 12.55, 29.12], [0.0, 11.64, 26.7], [1.33, 12.55, 24.25], [-0.03, 11.58, 21.8], [2.68, 10.72, 31.41], [4.02, 11.64, 29.12], [2.68, 10.72, 26.7], [3.98, 11.66, 24.33], [2.73, 10.65, 21.88], [5.36, 1.6, 31.41], [6.7, 2.52, 29.12], [5.36, 1.6, 26.7], [6.7, 2.51, 24.27], [5.33, 1.67, 21.9], [8.03, 0.69, 31.41], [1.34, 1.6, 29.12], [0.0, 0.69, 26.7], [1.29, 1.62, 24.29], [0.0, 0.73, 21.85], [2.68, 13.46, 31.41], [4.02, 0.69, 29.12], [2.68, 13.46, 26.7], [4.0, 0.75, 24.36], [2.68, 13.54, 22.0], [8.03, 3.42, 31.41], [1.34, 4.34, 29.12], [0.0, 3.43, 26.7], [1.34, 4.34, 24.27], [0.0, 3.42, 21.73], [2.68, 2.51, 31.41], [4.02, 3.43, 29.12], [2.68, 2.51, 26.7], [4.02, 3.43, 24.29], [2.57, 2.5, 21.94]], "largest_force_eV_per_A": 0.073}, "notes_on_the_results": {"warnings": ["ZrTe₅ has few states at its Fermi level, which its faces, strain or doping can therefore move, and it's calculated without spin–orbit coupling. On this k-mesh its slab shows a gap of 0.24 eV, within which that level is unsure, and the standard errors allow half of it.", "The joined cell has rearranged, moving an atom of Te in ZrTe₅ by 1.4 Å, and another search could end elsewhere."]}, "run_times": ["structure search with the learned potential PET-MAD and D3 (123 atoms): 109 s on 16 vCPUs (AMD EPYC).", "r²SCAN+rVV10 relaxation of a slab in our DFT code, 3 runs (48 to 123 atoms): 28 to 796 s each on 16 vCPUs (AMD EPYC).", "r²SCAN+rVV10 single point of a slab in our DFT code (123 atoms): 348 s on 60 vCPUs (Intel Xeon).", "r²SCAN+rVV10 single point of a slab in our DFT code, 2 runs (48 to 75 atoms): 73 to 137 s each on 16 vCPUs (AMD EPYC, Intel Xeon)."]}